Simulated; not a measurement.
{"formula": "Ag2Zn3F8", "space_group": "C2/m", "property": "Seebeck coefficient against doping and temperature", "of": {"carriers": "electrons"}, "method": {"name": "Boltzmann equation at a constant relaxation time, on HSE06's bands with spin–orbit coupling, as our own script fitted them to its levels and r²SCAN's", "program": "The DFT code and BoltzTraP2 26.3.1", "known_error": "In our only tests with gaps over 1 eV in r²SCAN, on three oxides and TiCoSb, whose gaps reach 2.2 eV, it fell short of all 14 measured coefficients, typically by a third."}, "notes": ["BoltzTraP2 interpolated the bands from 151 k-points that symmetry leaves distinct, and misses further points near the edges by about 1 meV.", "Each mass is that of one parabolic band with as many electrons and the same conductivity or Seebeck coefficient.", "The values without an axis are for grains of all orientations side by side. In so low a symmetry the axes are the conductivity's principal ones, which are found anew at each doping and temperature.", "While one sign of carrier conducts, the coefficient depends on how the relaxation time changes with energy, and not on its length. The second set of values has scattering in proportion to the density of states, which in doped crystals missed measurements by more, nearly always falling short, and sometimes had the wrong sign.", "The highest power factor is sought among the dopings of 10¹⁷ to 10²¹ per cm³ that give the coefficient the carriers' own sign, and leave the Fermi level within 0.5 eV of the gap.", "Doping only moves the Fermi level in the static crystal's bands, which is crude at 10²¹ per cm³. Phonon drag and polarons are left out, and whether the crystal can be so doped or so heated isn't calculated.", "The remaining notes are on the crystal's structure and ground state.", "r²SCAN puts Cu's and Ag's filled d levels too high, so such a compound's gap is typically 1 to 2 eV too narrow, and can close."], "caution": "Some of these results are doubtful; see the notes after them.", "values": {"net_doping_per_cm3": [1e+18, 1e+19, 1e+20, 1e+21], "seebeck_coefficient_microvolt_per_K": {"300 K": [-406, -215, -69, null], "600 K": [-496, -300, -125, null], "900 K": [-549, -352, -167, null]}, "seebeck_coefficient_with_scattering_by_density_of_states_microvolt_per_K": {"300 K": [-358, -174, -46, null], "600 K": [-449, -255, -91, null], "900 K": [-501, -305, -127, null]}, "seebeck_coefficient_by_axis_microvolt_per_K": {"best conducting": {"300 K": [-406, -215, -69, null], "600 K": [-496, -300, -125, null], "900 K": [-549, -352, -167, null]}, "second": {"300 K": [-406, -215, -69, null], "600 K": [-496, -300, -125, null], "900 K": [-548, -352, -167, null]}, "third": {"300 K": [-406, -215, -69, null], "600 K": [-496, -300, -126, null], "900 K": [-549, -352, -168, null]}}, "conductivity_over_relaxation_time_1e18_per_ohm_m_s": {"300 K": [0.055, 0.55, 5.4, null], "600 K": [0.054, 0.54, 5.3, null], "900 K": [0.053, 0.53, 5.2, null]}, "conductivity_over_relaxation_time_by_axis_1e18_per_ohm_m_s": {"best conducting": {"300 K": [0.058, 0.58, 5.7, null], "600 K": [0.057, 0.57, 5.6, null], "900 K": [0.056, 0.56, 5.5, null]}, "second": {"300 K": [0.055, 0.54, 5.3, null], "600 K": [0.054, 0.54, 5.2, null], "900 K": [0.053, 0.53, 5.2, null]}, "third": {"300 K": [0.053, 0.52, 5.1, null], "600 K": [0.052, 0.52, 5.1, null], "900 K": [0.051, 0.51, 5.0, null]}}, "fermi_level_above_the_conduction_band_bottom_eV": {"300 K": [-0.06, 0.01, 0.15, null], "600 K": [-0.17, -0.04, 0.13, null], "900 K": [-0.3, -0.12, 0.11, null]}, "conductivity_mass_in_electron_masses": {"300 K": [0.51, 0.51, 0.53, null], "600 K": [0.52, 0.52, 0.53, null], "900 K": [0.53, 0.53, 0.54, null]}, "seebeck_mass_in_electron_masses": {"300 K": [0.51, 0.51, 0.51, null], "600 K": [0.51, 0.51, 0.51, null], "900 K": [0.51, 0.51, 0.51, null]}, "highest_power_factor_over_relaxation_time_1e10_W_per_m_K2_s": {"300 K": 3.0, "600 K": 8.3, "900 K": 15}, "doping_at_that_power_factor_per_cm3": {"300 K": 3e+19, "600 K": 9e+19, "900 K": 2e+20}, "seebeck_coefficient_at_that_power_factor_microvolt_per_K": {"300 K": -129, "600 K": -132, "900 K": -135}, "gap_of_these_bands_eV": 3.53}, "structure": {"cell": {"a": 10.942, "b": 6.244, "c": 5.277, "beta": 92.03}, "sites": [["Ag", "4i", 0.2786, 0, 0.9839], ["Zn", "2a", 0, 0, 0], ["Zn", "4h", 0, 0.2585, 0.5], ["F", "4i", 0.0974, 0, 0.6749], ["F", "4i", 0.3969, 0, 0.3633], ["F", "8j", 0.0988, 0.223, 0.1886]], "relaxed_in": "r²SCAN", "starting_structure": "a calculated one from the Alexandria database"}, "ground_state": {"method": "r²SCAN", "program": "dft", "energy_above_hull_meV_per_atom": 57, "magnetic_order": "none"}, "notes_on_the_results": {"notes": ["The bands are r²SCAN's, corrected by a fit to HSE06's own levels at 42 k-points. Near the edges the fit misses a point that is left out of it by about 4 meV, on average.", "The bands have a gap of 3.53 eV, against a gap of 1.99 eV in r²SCAN with spin–orbit coupling.", "Within 0.3 eV of their bottom, the conduction bands have minima at Γ (one valley).", "A null Seebeck coefficient at one doping is where the Fermi level would lie over 0.5 eV beyond the gap, which wasn't calculated."]}, "run_times": {"this_property": ["r²SCAN+SOC single point with band energies, 5 runs (13 atoms, 50 k-points): from 7 s (bands at 12 k-points) to 17 s (bands at 79 k-points) on 16 vCPUs (AMD EPYC), summing to 60 s.", "Gaussian-process model of a hybrid's correction to the bands, 3 runs: 2 s each on 4 vCPUs (AMD EPYC), summing to 6 s.", "HSE06+SOC single point with band energies, 2 runs (13 atoms, 30 k-points, light settings): 62 s (bands at 12 k-points) and 74 s (bands at 18 k-points) on 16 vCPUs (AMD EPYC).", "BoltzTraP2, band interpolation and Boltzmann transport (13 atoms, 9 bands, 151 irreducible k-points): 7 s on 4 vCPUs (AMD EPYC).", "BoltzTraP2, band interpolation and search for valleys (13 atoms, 9 bands, 151 irreducible k-points): 3 s on 4 vCPUs (AMD EPYC).", "Together these used 53 vCPU-minutes."]}}